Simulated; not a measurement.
{"formula": "ZrCoPtZn", "space_group": "F-43m", "property": "magnetic moments under pressure", "method": {"name": "r²SCAN, from cells of slightly less and more volume with the shape and atoms relaxed, at 0 K", "program": "dft", "known_error": "In our tests of r²SCAN on three strongly magnetic metals, the net moment's fall with pressure was within 12% of the measured one in two of them, but three times too small in YFe₂, and in 29 crystals whose d ln m/d ln V was 1 or more, another meta-GGA found no magnetic order in half, and typically differed by a factor of two in the rest."}, "notes": ["The values leave out spin–orbit coupling.", "The remaining notes are on the crystal's structure and ground state.", "r²SCAN puts the magnetic metals Cr, Fe and Co too low in energy beside many of their compounds, so one that has been made can seem unstable, most of all where that element is among its competing phases.", "r²SCAN can give a metal moments that are too large, or that the real one lacks, and can choose the wrong order."], "values": {"log_moment_slope_with_log_volume": 0.89, "hydrostatic_bulk_modulus_GPa": 165}, "structure": {"cell": {"a": 6.27}, "sites": [["Zr", "4a", 0, 0, 0], ["Co", "4c", 0.25, 0.25, 0.25], ["Pt", "4d", 0.75, 0.75, 0.75], ["Zn", "4b", 0.5, 0.5, 0.5]], "relaxed_in": "r²SCAN", "starting_structure": "a calculated one from the Open Quantum Materials Database"}, "ground_state": {"method": "r²SCAN", "program": "dft", "energy_above_hull_meV_per_atom": 58, "magnetic_order": "antiferromagnetic"}, "notes_on_the_results": {"notes": ["With 2% less and more volume (steps of 0.02 in ln V), and the shape and atoms relaxed, in the same magnetic order, the pressure changes by +3.44 and −3.14 GPa, which is a bulk modulus of 165 GPa.", "The integral of the spin density's size, which is 0.51 μB per atom, changes by −1.81% when squeezed and by +1.76% when stretched, so d ln m/d ln V is 0.89."]}, "run_times": {"this_property": ["r²SCAN relaxation in a fixed cell, 5 runs (8 atoms, 720 k-points, spin-polarised, 1 step): 18 to 31 s each on 16 vCPUs (Intel Xeon), summing to 2.1 min."]}}